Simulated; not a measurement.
{"formula": "TmNbO4", "space_group": "C2/c", "property": "Seebeck coefficient against doping and temperature", "of": {"carriers": "holes"}, "method": {"name": "Boltzmann equation at a constant relaxation time, on r²SCAN's bands with spin–orbit coupling", "program": "VASP 6.6.1 and BoltzTraP2 26.3.1", "known_error": "In our only tests with gaps over 1 eV in r²SCAN, on three oxides and TiCoSb, whose gaps reach 2.2 eV, it fell short of all 14 measured coefficients, typically by a third."}, "notes": ["The bands are VASP's, with its own PAW files, since our DFT code can't give spin–orbit coupling with the PAW files that we made to hold 4f in the core. So their gap without the coupling can differ from the ground state's.", "BoltzTraP2 interpolated the bands from 328 k-points that symmetry leaves distinct, and misses further points near the edges by about 2 meV.", "Each mass is that of one parabolic band with as many holes and the same conductivity or Seebeck coefficient.", "The values without an axis are for grains of all orientations side by side. In so low a symmetry the axes are the conductivity's principal ones, which are found anew at each doping and temperature.", "While one sign of carrier conducts, the coefficient depends on how the relaxation time changes with energy, and not on its length. The second set of values has scattering in proportion to the density of states, which in doped crystals missed measurements by more, nearly always falling short, and sometimes had the wrong sign.", "Doping only moves the Fermi level in the static crystal's bands, which is crude at 10²¹ per cm³. Phonon drag and polarons are left out, and whether the crystal can be so doped or so heated isn't calculated.", "The remaining notes are on the crystal's structure and ground state.", "Tm is calculated as trivalent, with its 4f electrons held in the core, so their moment and levels are left out. Its PAW file is pslibrary's, regenerated with an added f projector that was set by agreement with VASP.", "Tm's empty 4f level may really lie below the conduction band, and narrow the gap.", "The gap in r²SCAN is usually too narrow, unless a real 4f level lies inside it."], "caution": "Some of these results are doubtful; see the notes after them.", "structure": {"cell": {"a": 7.015, "b": 10.822, "c": 5.054, "beta": 132.14}, "sites": [["Tm", "4e", 0, 0.1281, 0.25], ["Nb", "4e", 0, 0.6097, 0.25], ["O", "8f", 0.1649, 0.2879, 0.663], ["O", "8f", 0.2499, 0.0322, 0.7934]], "relaxed_in": "r²SCAN", "starting_structure": "a calculated one from the Materials Project"}, "values": {"net_doping_per_cm3": [1e+18, 1e+19, 1e+20, 1e+21], "seebeck_coefficient_microvolt_per_K": {"300 K": [633, 436, 245, 102], "600 K": [748, 550, 354, 178], "900 K": [812, 614, 417, 228]}, "seebeck_coefficient_with_scattering_by_density_of_states_microvolt_per_K": {"300 K": [566, 369, 180, 32], "600 K": [664, 466, 270, 92], "900 K": [728, 529, 332, 145]}, "seebeck_coefficient_by_axis_microvolt_per_K": {"best conducting": {"300 K": [620, 422, 231, 91], "600 K": [728, 530, 335, 159], "900 K": [792, 594, 397, 209]}, "second": {"300 K": [650, 452, 260, 104], "600 K": [753, 555, 358, 175], "900 K": [811, 613, 416, 224]}, "third": {"300 K": [662, 465, 275, 145], "600 K": [810, 612, 416, 236], "900 K": [866, 667, 470, 275]}}, "conductivity_over_relaxation_time_1e18_per_ohm_m_s": {"300 K": [0.012, 0.12, 1.2, 9.8], "600 K": [0.0093, 0.093, 0.91, 8.1], "900 K": [0.007, 0.07, 0.7, 6.4]}, "conductivity_over_relaxation_time_by_axis_1e18_per_ohm_m_s": {"best conducting": {"300 K": [0.021, 0.21, 2.0, 15], "600 K": [0.014, 0.14, 1.4, 12], "900 K": [0.01, 0.099, 0.98, 8.7]}, "second": {"300 K": [0.011, 0.11, 1.1, 10], "600 K": [0.0096, 0.096, 0.95, 8.5], "900 K": [0.0074, 0.074, 0.73, 6.7]}, "third": {"300 K": [0.0033, 0.033, 0.34, 3.6], "600 K": [0.0038, 0.038, 0.38, 4.0], "900 K": [0.0038, 0.038, 0.38, 3.9]}}, "fermi_level_below_the_valence_band_top_eV": {"300 K": [-0.13, -0.07, 0.0, 0.1], "600 K": [-0.32, -0.2, -0.08, 0.06], "900 K": [-0.55, -0.37, -0.19, 0.0]}, "conductivity_mass_in_electron_masses": {"300 K": [2.4, 2.4, 2.4, 2.9], "600 K": [3.0, 3.0, 3.1, 3.5], "900 K": [4.0, 4.0, 4.0, 4.4]}, "seebeck_mass_in_electron_masses": {"300 K": [3.0, 3.0, 3.0, 3.7], "600 K": [3.6, 3.6, 3.6, 3.9], "900 K": [3.9, 3.9, 4.0, 4.1]}, "highest_power_factor_over_relaxation_time_1e10_W_per_m_K2_s": {"300 K": 10, "600 K": 25, "900 K": 33}, "doping_at_that_power_factor_per_cm3": {"300 K": 1e+21, "600 K": 1e+21, "900 K": 1e+21}, "seebeck_coefficient_at_that_power_factor_microvolt_per_K": {"300 K": 102, "600 K": 178, "900 K": 228}, "gap_of_these_bands_eV": 4.1}, "ground_state": {"method": "r²SCAN", "program": "our DFT code", "energy_above_hull_meV_per_atom": 0, "magnetic_order_without_4f_moments": "none"}, "notes_on_the_results": {"notes": ["The bands have a gap of 4.10 eV, against a gap of 4.11 eV without spin–orbit coupling. The 4f electrons of Tm are held in the core. That leaves out their moments, which would scatter the carriers, and their levels, which may lie in the gap and trap them.", "Within 0.3 eV of their top, the valence bands have maxima at Γ (one valley), at a point near k = (0.33, 1, −0.37) (2 valleys, 0.13 eV lower) and at the zone-boundary point k = (0, 1, 0) (one valley, 0.15 eV lower). Here k is in the reciprocal axes of the conventional cell. Valleys with a barrier of under 15 meV between them count as one.", "The highest power factor is sought among the dopings of 10¹⁷ to 10²¹ per cm³ that give the coefficient the carriers' own sign, and leave the Fermi level within 0.5 eV of the gap. At 300, 600 and 900 K it is still rising at one of those limits."]}, "run_times": {"this_property": ["VASP, r²SCAN single point, 2 runs (12 atoms): 88 s (32 k-points, light settings) and 4.8 min (144 k-points) on 4 vCPUs (AMD EPYC).", "VASP, r²SCAN single point with band energies (12 atoms, 75 k-points, bands at 183 k-points): 3.4 min on 16 vCPUs (AMD EPYC).", "VASP, r²SCAN+SOC single point with band energies, 3 runs (12 atoms, 75 k-points): from 22 min (bands at 26 k-points) to 61 min (bands at 254 k-points) on 16 vCPUs (AMD EPYC), summing to 2.1 h.", "BoltzTraP2, band interpolation and Boltzmann transport (12 atoms, 11 bands, 328 irreducible k-points): 10 s on 4 vCPUs (AMD EPYC).", "BoltzTraP2, band interpolation and search for valleys (12 atoms, 11 bands, 328 irreducible k-points): 5 s on 4 vCPUs (AMD EPYC).", "Together these used 35 vCPU-hours."]}}